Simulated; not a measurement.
{"formula": "Ba3Mn2TaO9", "space_group": "C2/m", "property": "electronic permittivity and Born charges", "method": {"name": "HSE06 perturbation theory, with the ions held, on the structure from r²SCAN+U (U = 1.7 eV on Mn), in its magnetic order", "program": "dft", "known_error": "In our tests of HSE06 on 15 magnetic insulators, beside four in which it gave no value or didn't finish, the electronic permittivity was typically 6% from the measured one, and no crystal's mean error was much over 10%, except in two compounds of Eu, whose values were 20 and 51% too high."}, "notes": ["The indices and the reflectance, at normal incidence, hold well below the gap and above the vibrations, and the polarisability is by Clausius and Mossotti's relation. A single permittivity is a mean over directions, and the single index and the reflectance follow from the mean electronic permittivity. The principal indices are listed lowest first, and the birefringence is their spread.", "Tensors have x along a and y in the plane of a and b, and a Born tensor is that of the atom at its site's listed position, with a row for each direction of the field. An element's sites are numbered in the structure's order.", "The values leave out spin–orbit coupling.", "The remaining notes are on the crystal's structure and ground state.", "In our tests on oxides, the gap in r²SCAN with a U missed measured ones by 0.5 eV on average, and was about as often too wide as too narrow.", "r²SCAN+U can choose the wrong magnetic order, or give one to a crystal that really has none."], "caution": "Some of these results are doubtful; see the notes after them.", "structure": {"cell": {"a": 9.983, "b": 5.57, "c": 6.957, "beta": 92.72}, "sites": [["Ba", "2a", 0, 0, 0], ["Ba", "4i", 0.3324, 0, 0.674], ["Mn", "4i", 0.3347, 0, 0.1586], ["Ta", "2c", 0, 0, 0.5], ["O", "2b", 0, 0.5, 0], ["O", "4e", 0.25, 0.25, 0], ["O", "4i", 0.1589, 0, 0.3418], ["O", "8j", 0.0849, 0.2543, 0.6698]], "relaxed_in": "r²SCAN+U (U = 1.7 eV on Mn)", "starting_structure": "a calculated one from the Alexandria database"}, "values": {"electronic_permittivity": 7.22, "refractive_index": 2.69, "principal_refractive_indices": [2.363, 2.365, 3.236], "birefringence": 0.873, "reflectance_below_the_gap": 0.209, "electronic_polarisability_Å3_per_formula_unit": 31.1, "electronic_permittivity_tensor": [[9.18, 0, -2.16], [0, 5.58, 0], [-2.16, 0, 6.89]], "born_charges_e": [{"site": "Ba1", "mean": 2.68, "tensor": [[2.78, 0, 0.39], [0, 2.75, 0], [0, 0, 2.5]]}, {"site": "Ba2", "mean": 2.82, "tensor": [[2.8, 0, -0.21], [0, 2.77, 0], [-0.03, 0, 2.9]]}, {"site": "Mn", "mean": 3.79, "tensor": [[2.75, 0, 3.0], [0, 5.27, 0], [1.52, 0, 3.35]]}, {"site": "Ta", "mean": 8.66, "tensor": [[8.11, 0, -2.8], [0, 7.94, 0], [0.1, 0, 9.93]]}, {"site": "O1", "mean": 1.39, "tensor": [[4.83, 0, -4.28], [0, -1.62, 0], [-3.96, 0, 0.96]]}, {"site": "O2", "mean": -2.87, "tensor": [[-3.69, 3.44, -2.86], [1.04, -3.46, 1.41], [0.16, -0.2, -1.45]]}, {"site": "O3", "mean": -4.09, "tensor": [[-6.14, 0, 3.05], [0, -2.08, 0], [2.64, 0, -4.05]]}, {"site": "O4", "mean": -3.01, "tensor": [[-1.79, 0.08, 0.18], [-0.96, -3.52, -1.51], [-1.18, -2.19, -3.72]]}]}, "ground_state": {"method": "r²SCAN+U", "program": "dft", "energy_above_hull_meV_per_atom": 36, "magnetic_order": "antiferromagnetic"}, "notes_on_the_results": {"notes": ["Where the gap without exact exchange is narrow or closed, as it is here, HSE06's electronic permittivity can be far off.", "In HSE06, a Born charge on O is over +5 e in one direction, as in very few of our runs. So the electrons may be near an instability, and these values far off.", "The structure's stability wasn't tested in HSE06. In r²SCAN+U a vibration at Γ is imaginary, at 300i cm⁻¹.", "The remaining notes are on the crystal's structure and ground state.", "The crystal's relaxation began in space group P-3m1 with 15 atoms in the primitive cell, and didn't keep that symmetry.", "Against the structure on which the magnetic orders were first compared, the lowest one's relaxation strains the crystal by up to 3.4% and shifts atoms by up to 0.09 Å."]}, "run_times": {"this_property": ["HSE06 single point (30 atoms, 24 k-points, spin-polarised): 94 s on 16 vCPUs (Intel Xeon).", "HSE06 DFPT permittivity and Born charges with their ground state (30 atoms, 24 k-points, further k-points of its own for the field's response, spin-polarised): 65 min on 32 vCPUs (Intel Xeon).", "Together these used 35 vCPU-hours."]}}